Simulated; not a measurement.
{"formula": "AgBi4S7", "space_group": "Cm", "property": "electric field gradients and quadrupole couplings", "method": {"name": "r²SCAN+rVV10", "program": "dft", "known_error": "In our tests on 74 crystals, 83 quadrupole couplings of various elements lay typically 10% from the measured ones, and within 25% four times in five, though small ones can be far off."}, "notes": ["The gradients are for atoms at rest. Vzz is the tensor's principal value of largest size. A coupling is the size of eQVzz/h, for the isotope's tabulated quadrupole moment Q (Stone, IAEA, INDC(NDS)-0833, 2021, and for Bi arXiv:2503.19488). A site's number counts its element's sites in the structure's order. The gradients are calculated with harder PAW data than usual, which can change the gradients at elements other than Bi by about a tenth.", "Spin–orbit coupling is left out, which can move the gradients at and beside Bi. In our tests it moved some heavy elements' by next to nothing, and Bi's in Bi₂Se₃ by over half."], "caution": "Some of these results are doubtful; see the notes after them.", "structure": {"cell": {"a": 13.027, "b": 3.975, "c": 11.762, "beta": 105.43}, "sites": [["Ag", "2a", 0, 0, 0], ["Bi", "2a", 0.0961, 0, 0.4267], ["Bi", "2a", 0.2437, 0, 0.8641], ["Bi", "2a", 0.4074, 0, 0.5913], ["Bi", "2a", 0.7652, 0, 0.1775], ["S", "2a", 0.06, 0, 0.6441], ["S", "2a", 0.1242, 0, 0.1955], ["S", "2a", 0.3762, 0, 0.075], ["S", "2a", 0.4396, 0, 0.3767], ["S", "2a", 0.6328, 0, 0.96], ["S", "2a", 0.7548, 0, 0.4769], ["S", "2a", 0.8687, 0, 0.8071]], "relaxed_in": "r²SCAN+rVV10", "starting_structure": "a calculated one from the Alexandria database"}, "values": {"sites": {"Ag": {"Vzz_1e21_V_per_m2": -4.71, "asymmetry": 0.22}, "Bi1": {"Vzz_1e21_V_per_m2": -5.55, "asymmetry": 0.48, "Vzz_axis": "at 21° to its shortest bond (to S)", "isotope": "209Bi", "quadrupole_coupling_size_MHz": 56.6, "highest_NQR_line_MHz": 9.25}, "Bi2": {"Vzz_1e21_V_per_m2": -14.9, "asymmetry": 0.26, "Vzz_axis": "towards a neighbouring S", "isotope": "209Bi", "quadrupole_coupling_size_MHz": 152, "highest_NQR_line_MHz": 25.3}, "Bi3": {"Vzz_1e21_V_per_m2": -16.0, "asymmetry": 0.01, "Vzz_axis": "at 22° to its shortest bond (to S)", "isotope": "209Bi", "quadrupole_coupling_size_MHz": 164, "highest_NQR_line_MHz": 27.3}, "Bi4": {"Vzz_1e21_V_per_m2": -12.4, "asymmetry": 0.48, "Vzz_axis": "at 23° to its shortest bond (to S)", "isotope": "209Bi", "quadrupole_coupling_size_MHz": 127, "highest_NQR_line_MHz": 20.7}, "S1": {"Vzz_1e21_V_per_m2": 0.72, "asymmetry": 0.56, "isotope": "33S", "quadrupole_coupling_size_MHz": 1.21, "highest_NQR_line_MHz": 0.637}, "S2": {"Vzz_1e21_V_per_m2": 3.48, "asymmetry": 0.25, "isotope": "33S", "quadrupole_coupling_size_MHz": 5.84, "highest_NQR_line_MHz": 2.95}, "S3": {"Vzz_1e21_V_per_m2": 2.98, "asymmetry": 0.47, "isotope": "33S", "quadrupole_coupling_size_MHz": 4.99, "highest_NQR_line_MHz": 2.59}, "S4": {"Vzz_1e21_V_per_m2": 3.94, "asymmetry": 0.08, "isotope": "33S", "quadrupole_coupling_size_MHz": 6.62, "highest_NQR_line_MHz": 3.31}, "S5": {"Vzz_1e21_V_per_m2": 1.13, "asymmetry": 0.82, "isotope": "33S", "quadrupole_coupling_size_MHz": 1.89, "highest_NQR_line_MHz": 1.05}, "S6": {"Vzz_1e21_V_per_m2": -9.63, "asymmetry": 0.02, "isotope": "33S", "quadrupole_coupling_size_MHz": 16.2, "highest_NQR_line_MHz": 8.08}, "S7": {"Vzz_1e21_V_per_m2": -3.81, "asymmetry": 0.75, "isotope": "33S", "quadrupole_coupling_size_MHz": 6.39, "highest_NQR_line_MHz": 3.49}}}, "ground_state": {"method": "r²SCAN+rVV10", "program": "dft", "energy_above_hull_meV_per_atom": 46, "magnetic_order": "none"}, "notes_on_the_results": {"notes": ["By Löwdin's projections, Bi2's p orbital along the axis of Vzz holds 0.76 electrons, and the two across it 0.73 each on average; Bi3's p orbital along the axis of Vzz holds 0.76 electrons, and the two across it 0.71 each on average; Bi4's p orbital along the axis of Vzz holds 0.75 electrons, and the two across it 0.72 each on average. These counts move charge from anions to cations, so they compare only between sites with like neighbours, and to about 0.03 electron. In our tests an imbalance of under 0.2 electron followed the gradient poorly.", "At Ag, S1, S2, S3, S4, S5, S6 and S7, a coarser mesh of k-points may change the gradient by up to a quarter, or by 0.04 × 10²¹ V/m² where it is small.", "Where the asymmetry is near 1, Vzz's sign and axis say little.", "The remaining notes are on the crystal's structure and ground state.", "The ground state's Fermi level lies about 0.4 eV below a gap of about 0.9 eV, with 1 hole between them for every 12 atoms."]}, "run_times": {"this_property": ["r²SCAN+rVV10 single point with electric field gradients, 2 runs (12 atoms, 800 eV cutoff): 76 s (400 k-points) and 98 s (750 k-points) on 16 vCPUs (AMD EPYC).", "r²SCAN+rVV10 single point (12 atoms, 400 k-points): 40 s on 16 vCPUs (AMD EPYC).", "Together these used 57 vCPU-minutes."]}}